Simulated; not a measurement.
{"formula": "Sr4Rh", "space_group": "Fdd2", "property": "orbital make-up of the electronic states", "method": {"name": "r²SCAN, with Löwdin's projections of the states", "program": "our DFT code", "known_error": "In our tests on 61 crystals, our DFT code and VASP agreed within 0.05 eV on a centre and 1 point on a share nine times in ten, but another choice of orbitals often changes a share by 10 to 60% of itself, and typically moves a centre by 0.1 eV, or by 0.3 for an early metal's d and 0.7 for a metal's p."}, "notes": ["Our DFT code projects the states on free atoms' orbitals, made orthogonal by Löwdin's method, and our own script averages over energy, so counts and shares are approximate.", "A shell's centre is the mean energy of the middle 80% of its filled states, over all its element's atoms, and its marks are the means around their 10% and 90% points. Its count includes its share of the bonds, so a formally empty shell has one too.", "Energies are from the Fermi level, and states are counted down to −12 eV. A shell may have gaps between its marks, so its centre is a mean and needn't be a level. Weight in a distant band can pull a mark far out, and the centre too.", "Densities of states are of both spins, and are converged to about 5%, except beside narrow peaks and in dips. Those at the Fermi level are averaged over about 0.1 eV, so beside a steep edge they take in its tail.", "The rest of the states lies in shells that aren't named, such as most elements' outer s, or in no orbital, as between the atoms. Most metals' empty p shells aren't projected on, so their neighbours' counts and shares take in part of that weight.", "The empty d shell of Sr is projected on for the shares, and not for the counts.", "The d shell of Sr is wide enough to take in part of the neighbours' states, so its weight at the Fermi level can be too high."], "values": {"filled_shells": {"Rh 4d": {"electrons_per_atom": 9.2, "centre_eV": -1.7, "lower_mark_eV": -1.9, "upper_mark_eV": -1.4}}, "states_at_the_fermi_level_per_eV_per_atom": 0.62, "mean_states_per_eV_per_atom_in_ranges_from_the_fermi_level": {"−1.5 to 0 eV": 0.77, "−0.3 to 0 eV": 0.65, "0 to 0.3 eV": 0.67, "0 to 1.5 eV": 1.01}, "shares_at_the_fermi_level_percent": {"Sr 4d": 71, "Rh 4d": 4, "the rest": 25}, "states_at_the_fermi_level_per_eV_per_atom_of_its_element": {"Sr 4d": 0.55, "Rh 4d": 0.13}}, "structure": {"cell": {"a": 14.1, "b": 14.665, "c": 8.618}, "sites": [["Sr", "16b", 0.1177, 0.0827, 0], ["Sr", "16b", 0.1178, 0.0895, 0.4806], ["Rh", "8a", 0, 0, 0.2329]], "relaxed_in": "r²SCAN", "starting_structure": "a calculated one from the Open Quantum Materials Database"}, "ground_state": {"method": "r²SCAN", "program": "our DFT code", "energy_above_hull_meV_per_atom": 1, "magnetic_order": "none"}, "notes_on_the_results": {"notes": ["Within 1.5 eV of the Fermi level the density of states, per eV and atom and averaged over about 0.1 eV, is highest (2.09) at the lower end of that range. Within 1.5 eV of the Fermi level it is lowest (0.56) at −0.65 eV."]}, "run_times": {"this_property": ["Our DFT code, r²SCAN single point with density of states, 2 runs (10 atoms, 6×6×6 k-mesh, 10×10×10 k-mesh for the density of states): 63 to 80 s each on 16 vCPUs (AMD EPYC).", "Of these, the runs added for the analysis of the shells (methods run: r²SCAN) used 17 vCPU-minutes.", "Of these, the runs added for the analysis of the Fermi level (methods run: r²SCAN) used 21 vCPU-minutes.", "A calculation may also rest on runs that weren't added for it."]}}